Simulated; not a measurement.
{"material": "amorphous SiO₂/largely crystalline HfO₂ with an oxide layer of 50% Al and 50% W", "family": "dipole layers between amorphous silica and largely crystalline hafnia", "design": {"dopant": "Al", "codopant": "W", "share": 50}, "added_cations_1e14_per_cm2": {"Al": 3.63, "W": 3.63}, "method": "Learned potentials made this structure. NEP89 quenched the two films, and PET-MAD relaxed them, and then, with every mass set to 25 u, melted the middle of the stack at 5000 K, held it at 3200 K for 4.5 ps, cooled it to 1400 K in 9 ps and then to 100 K, and relaxed it. r²SCAN at 500 eV (PAW, Γ point, dipole correction) then relaxed it for up to 12 steps, towards 0.12 eV/Å. Atoms tagged 0 stayed where the potentials put them, and those tagged 2 moved as one body. The undoped stacks' and crystalline oxides' values were calculated beforehand in the DFT code, with the same PAW files. A threshold shift is the vacuum step of a blank, which is the same stack with a layer of HfO₂, less this stack's.", "check_against_measurements": "This method missed its check: for six elements, differences between mean shifts were 0.32 V off, where 0.25 was allowed and predicting no change gives 0.44. That supports a large change's direction, and not its size. The other quantities are unchecked. Measured with Al alone, in other stacks: +40 mV for each 10¹⁴/cm² (Suarez-Segovia et al., IEEE Electron Device Letters), and +0.12 V for 0.56 nm of its oxide (Zheng et al., IEEE Transactions on Electron Devices, 2022). No measured shift was compared for W.", "limits": "There is no silicon channel, gate metal or fixed charge, and the layer was put at the interface by hand. The potentials have no explicit long-range electrostatics. PET-MAD's energies favour large dipoles more than r²SCAN's do, so it probably exaggerates differences between layers. The slab's free faces can set its gap. The melt's height is fixed by an assumed volume for each oxide, which the added thickness mostly repeats.", "note": "This is one small glass. Its step scatters from glass to glass by 0.6 to 1.2 V, depending on the layer, so only the mean of many is a prediction. A state's shares are as the DFT code divides it among the atoms, and another division would give other shares.", "zero_of_the_shifts": "The blank only adds HfO₂ to HfO₂, which should shift nothing, yet its vacuum step lies 0.26 ± 0.05 V from that of the stack with no layer, for an unknown cause. So the zero of these shifts is unsure by about that much, and those from the blank were mostly more negative than the measured ones.", "threshold_shift_of_all_cells_V": {"mean": 0.095, "standard_error": 0.073, "cells": 124, "mean_from_the_stack_with_no_layer": 0.362}, "r2SCAN": {"vacuum_step_hafnia_less_silica_eV": -3.097, "slab_gap_eV": 2.125, "highest_filled_state_shares": {"Si": 0.03, "O": 0.96, "Hf": 0.0, "W": 0.0, "Al": 0.01}, "lowest_empty_state_shares": {"Si": 0.0, "O": 0.4, "Hf": 0.04, "W": 0.55, "Al": 0.0}, "threshold_shift_V": 1.856, "largest_force_left_eV_per_angstrom": 0.073, "dopants": {"Al": {"effective_coordination_number": 4.11, "oxygen_bond_angstrom": 1.778, "share_of_its_oxygens_on_Si": 0.53, "share_of_its_oxygens_on_Hf": 0.12}, "W": {"effective_coordination_number": 4.06, "oxygen_bond_angstrom": 1.8, "share_of_its_oxygens_on_Si": 0.06, "share_of_its_oxygens_on_Hf": 0.44}}, "Si_O_Si_bridges": 43, "oxygens_on_one_Si": 10, "O_O_bonds": 0}, "structure_from_the_learned_potentials": {"cell_angstrom": [10.5, 10.5, 30.0], "elements": "Si Si O O O O Si Si O Si Si Si O O Si O O O O O Si Si Si O Si Si O O Si Si O Si O O O O O Si Si O O O O O O O O O O O Si O Si O O O Si O O O Si O O O O O O O O Si Si O O O O O Hf Hf Hf O O O Hf O O O O O Hf O Hf O Hf O O O O Hf O O Hf O Hf Hf Hf O O Hf Hf O Hf O O O O O Hf O O O O O Hf Hf Hf O Hf O Hf O O O O O O Hf O O O O O Hf O Hf O W Al O O W O O O Al O W Al O O O Al W O O O O O O O O", "tags": "11101110100010000010101010011111000100001110011001001010010111100110010111211111121212222121212112221222111211222212111221212112221111222222112111111111111111111111111111", "positions_angstrom": [[1.977, 2.265, 11.894], [8.148, 1.01, 9.452], [1.804, 5.581, 9.664], [2.651, 1.291, 7.485], [2.674, 1.286, 10.816], [8.357, 7.52, 12.802], [2.003, 7.953, 11.549], [8.625, 1.405, 6.376], [8.47, 1.791, 12.723], [2.862, 2.906, 7.416], [1.826, 6.92, 8.769], [10.411, 3.842, 6.326], [0.759, 7.78, 12.532], [6.499, 3.457, 7.649], [7.624, 4.631, 7.693], [4.256, 3.054, 6.494], [7.015, 5.874, 6.869], [8.949, 10.359, 5.953], [3.103, 6.867, 12.105], [7.37, 8.236, 5.828], [9.647, 0.9, 12.007], [3.783, 0.12, 7.523], [2.917, 4.552, 10.126], [3.461, 9.398, 6.492], [7.025, 8.096, 12.098], [7.291, 8.768, 9.034], [8.755, 1.414, 8.019], [7.114, 3.789, 13.836], [8.617, 3.351, 13.13], [7.681, 3.927, 10.54], [0.408, 1.923, 11.96], [4.5, 6.048, 11.969], [2.096, 7.242, 5.622], [6.136, 8.044, 8.144], [7.091, 1.838, 5.89], [2.466, 2.316, 13.463], [9.135, 4.276, 7.239], [0.604, 6.722, 6.11], [6.324, 7.329, 6.68], [3.176, 3.6, 8.874], [1.962, 4.879, 14.26], [9.842, 10.114, 12.874], [7.612, 2.402, 10.031], [7.843, 4.937, 9.257], [9.776, 2.42, 5.744], [7.396, 8.129, 10.489], [1.569, 7.996, 9.938], [1.421, 3.504, 6.909], [3.222, 7.095, 7.945], [2.282, 3.752, 11.363], [3.409, 7.758, 6.467], [8.639, 8.682, 8.075], [5.758, 3.58, 12.842], [4.869, 7.239, 5.958], [2.772, 9.377, 11.57], [10.0, 7.893, 5.845], [8.78, 8.806, 6.426], [4.979, 0.134, 11.182], [7.026, 10.352, 9.282], [8.82, 4.158, 11.719], [2.418, 3.403, 14.654], [5.755, 7.042, 12.151], [4.284, 5.334, 10.512], [5.224, 0.85, 7.298], [3.758, 9.966, 8.984], [9.394, 3.567, 14.517], [6.31, 4.013, 11.378], [0.204, 5.249, 5.489], [0.657, 6.54, 7.727], [3.545, 10.42, 10.577], [5.748, 2.313, 6.777], [9.284, 0.494, 10.475], [9.359, 2.779, 19.685], [8.049, 0.161, 17.168], [8.06, 2.494, 24.505], [2.901, 7.69, 14.988], [7.631, 6.227, 19.335], [5.156, 4.158, 20.343], [4.865, 7.769, 20.304], [6.369, 3.537, 16.515], [6.233, 9.483, 20.74], [2.81, 5.998, 24.499], [10.397, 7.539, 20.394], [0.002, 2.496, 24.448], [0.372, 6.542, 15.886], [8.062, 5.992, 24.5], [2.804, 9.497, 24.503], [10.456, 7.749, 22.492], [9.207, 7.745, 24.078], [0.828, 9.498, 20.542], [6.62, 9.493, 22.978], [1.059, 2.511, 20.946], [9.208, 0.742, 24.08], [1.05, 4.25, 18.605], [7.733, 4.24, 22.689], [0.919, 1.118, 18.571], [8.645, 8.145, 19.712], [3.954, 0.745, 24.078], [5.206, 0.744, 22.494], [7.735, 0.741, 22.692], [0.329, 2.626, 17.355], [5.206, 7.743, 22.491], [3.954, 7.746, 24.075], [3.956, 4.246, 24.08], [10.426, 0.932, 20.302], [6.343, 6.102, 20.885], [9.552, 8.577, 15.027], [1.37, 5.998, 22.972], [7.365, 9.525, 18.87], [9.193, 5.778, 20.531], [6.62, 5.992, 22.977], [7.734, 7.745, 22.69], [5.206, 4.244, 22.495], [10.457, 0.745, 22.492], [10.181, 1.03, 15.926], [0.003, 5.997, 24.445], [2.533, 5.848, 18.816], [3.955, 3.548, 15.307], [3.636, 9.815, 20.061], [2.484, 7.749, 22.684], [2.485, 0.748, 22.687], [3.497, 7.708, 18.754], [6.619, 2.491, 22.978], [7.587, 2.345, 18.806], [1.368, 9.498, 22.973], [3.977, 2.552, 20.348], [4.95, 0.857, 20.406], [10.498, 9.498, 24.448], [1.371, 2.497, 22.975], [2.809, 2.497, 24.504], [8.57, 0.453, 19.7], [6.232, 7.704, 18.832], [8.093, 5.673, 15.531], [4.306, 4.372, 18.388], [5.245, 9.493, 24.446], [9.207, 4.242, 24.076], [5.251, 2.493, 24.452], [5.253, 5.997, 24.451], [8.055, 9.494, 24.511], [2.485, 4.247, 22.689], [1.246, 5.927, 20.816], [0.073, 4.223, 20.397], [10.457, 4.243, 22.49], [2.174, 9.255, 18.709], [5.405, 2.047, 13.06], [3.055, 9.479, 15.157], [5.487, 0.288, 12.812], [1.1, 7.442, 18.788], [8.79, 3.039, 17.138], [4.806, 4.512, 16.607], [4.676, 4.799, 13.061], [6.9, 4.299, 19.069], [6.687, 9.506, 12.819], [9.782, 8.434, 13.136], [3.9, 5.856, 20.382], [9.153, 6.816, 16.339], [2.04, 6.184, 15.364], [4.392, 10.2, 14.204], [1.608, 2.886, 15.971], [9.154, 5.942, 17.896], [7.989, 3.814, 15.627], [9.52, 9.961, 16.316], [6.116, 0.814, 18.74], [3.026, 9.851, 16.964], [6.524, 2.447, 20.784], [0.177, 9.39, 17.5], [8.214, 8.234, 17.081], [2.86, 5.614, 16.825], [5.419, 6.04, 16.169], [1.582, 10.101, 14.587]]}, "structure_after_r2SCAN": {"cell_angstrom": [10.5, 10.5, 30.0], "elements": "Si Si O O O O Si Si O Si Si Si O O Si O O O O O Si Si Si O Si Si O O Si Si O Si O O O O O Si Si O O O O O O O O O O O Si O Si O O O Si O O O Si O O O O O O O O Si Si O O O O O Hf Hf Hf O O O Hf O O O O O Hf O Hf O Hf O O O O Hf O O Hf O Hf Hf Hf O O Hf Hf O Hf O O O O O Hf O O O O O Hf Hf Hf O Hf O Hf O O O O O O Hf O O O O O Hf O Hf O W Al O O W O O O Al O W Al O O O Al W O O O O O O O O", "tags": "11101110100010000010101010011111000100001110011001001010010111100110010111211111121212222121212112221222111211222212111221212112221111222222112111111111111111111111111111", "positions_angstrom": [[1.997, 2.262, 11.84], [8.153, 1.005, 9.446], [1.831, 5.6, 9.693], [2.651, 1.291, 7.485], [2.553, 1.223, 10.748], [8.402, 7.586, 12.803], [2.094, 7.961, 11.507], [8.625, 1.405, 6.376], [8.508, 1.825, 12.715], [2.862, 2.906, 7.416], [1.826, 6.92, 8.769], [10.411, 3.842, 6.326], [0.847, 7.822, 12.496], [6.499, 3.457, 7.649], [7.624, 4.631, 7.693], [4.256, 3.054, 6.494], [7.015, 5.874, 6.869], [8.949, 10.359, 5.953], [3.156, 6.85, 12.077], [7.37, 8.236, 5.828], [9.681, 0.941, 11.987], [3.783, 0.12, 7.523], [2.961, 4.568, 10.112], [3.461, 9.398, 6.492], [7.072, 8.128, 12.059], [7.291, 8.768, 9.034], [8.755, 1.414, 8.019], [7.272, 3.88, 13.785], [8.751, 3.394, 13.05], [7.74, 3.921, 10.507], [0.412, 2.002, 11.966], [4.571, 6.065, 11.931], [2.096, 7.242, 5.622], [6.136, 8.044, 8.144], [7.091, 1.838, 5.89], [2.578, 2.249, 13.385], [9.135, 4.276, 7.239], [0.604, 6.722, 6.11], [6.324, 7.329, 6.68], [3.176, 3.6, 8.874], [2.169, 4.85, 14.118], [9.913, 10.17, 12.883], [7.615, 2.39, 10.04], [7.843, 4.937, 9.257], [9.776, 2.42, 5.744], [7.459, 8.104, 10.467], [1.608, 8.028, 9.922], [1.421, 3.504, 6.909], [3.222, 7.095, 7.945], [2.363, 3.743, 11.354], [3.409, 7.758, 6.467], [8.639, 8.682, 8.075], [5.888, 3.65, 12.833], [4.869, 7.239, 5.958], [2.934, 9.345, 11.571], [10.0, 7.893, 5.845], [8.78, 8.806, 6.426], [4.971, 0.369, 11.12], [7.026, 10.352, 9.282], [8.93, 4.16, 11.628], [2.615, 3.381, 14.53], [5.799, 7.087, 12.133], [4.343, 5.336, 10.486], [5.224, 0.85, 7.298], [3.758, 9.966, 8.984], [9.575, 3.645, 14.399], [6.399, 4.079, 11.368], [0.204, 5.249, 5.489], [0.657, 6.54, 7.727], [3.566, 10.455, 10.547], [5.748, 2.313, 6.777], [9.301, 0.502, 10.474], [9.755, 2.762, 19.44], [8.46, 0.291, 17.142], [8.416, 2.487, 24.346], [3.108, 7.688, 14.85], [7.978, 6.209, 19.199], [5.501, 4.178, 20.164], [5.21, 7.77, 20.146], [6.582, 3.648, 16.398], [6.578, 9.475, 20.6], [3.166, 5.992, 24.34], [10.74, 7.53, 20.225], [0.358, 2.49, 24.289], [0.579, 6.521, 15.671], [8.418, 5.986, 24.341], [3.16, 9.491, 24.344], [10.812, 7.742, 22.332], [9.563, 7.739, 23.919], [1.181, 9.491, 20.395], [6.976, 9.487, 22.819], [1.4, 2.507, 20.795], [9.564, 0.736, 23.921], [1.378, 4.274, 18.465], [8.089, 4.233, 22.529], [1.246, 1.122, 18.418], [8.978, 8.145, 19.617], [4.31, 0.738, 23.919], [5.562, 0.737, 22.334], [8.091, 0.734, 22.533], [0.572, 2.659, 17.257], [5.563, 7.736, 22.332], [4.31, 7.74, 23.916], [4.312, 4.239, 23.92], [10.774, 0.922, 20.138], [6.696, 6.097, 20.747], [9.749, 8.586, 14.928], [1.726, 5.992, 22.813], [7.728, 9.514, 18.73], [9.547, 5.761, 20.381], [6.976, 5.986, 22.818], [8.09, 7.738, 22.531], [5.562, 4.237, 22.336], [10.814, 0.738, 22.333], [10.46, 1.118, 15.792], [0.359, 5.991, 24.286], [2.879, 5.857, 18.678], [4.151, 3.484, 15.2], [3.984, 9.815, 19.916], [2.84, 7.742, 22.525], [2.841, 0.741, 22.527], [3.84, 7.706, 18.612], [6.975, 2.484, 22.819], [7.932, 2.304, 18.644], [1.724, 9.491, 22.814], [4.346, 2.561, 20.132], [5.303, 0.856, 20.243], [10.854, 9.491, 24.288], [1.727, 2.49, 22.816], [3.165, 2.491, 24.345], [8.895, 0.454, 19.631], [6.577, 7.678, 18.685], [8.272, 5.762, 15.476], [4.646, 4.543, 18.239], [5.601, 9.487, 24.286], [9.563, 4.235, 23.916], [5.607, 2.487, 24.293], [5.609, 5.991, 24.292], [8.412, 9.487, 24.352], [2.841, 4.24, 22.529], [1.6, 5.918, 20.652], [0.42, 4.216, 20.238], [10.813, 4.236, 22.33], [2.51, 9.258, 18.568], [5.555, 2.121, 13.084], [3.217, 9.477, 15.024], [5.583, 0.397, 12.711], [1.431, 7.46, 18.622], [9.03, 3.113, 16.999], [5.004, 4.584, 16.391], [4.784, 4.845, 13.046], [7.25, 4.285, 18.942], [6.731, 9.579, 12.679], [9.862, 8.473, 13.041], [4.242, 5.872, 20.282], [9.402, 6.912, 16.169], [2.255, 6.175, 15.187], [4.506, 10.271, 14.09], [1.828, 2.928, 15.878], [9.493, 6.083, 17.763], [8.192, 3.902, 15.519], [9.844, 10.036, 16.177], [6.451, 0.791, 18.587], [3.327, 9.842, 16.822], [6.875, 2.433, 20.64], [0.518, 9.434, 17.326], [8.513, 8.369, 16.983], [3.089, 5.617, 16.66], [5.548, 6.07, 15.776], [1.684, 10.066, 14.565]]}, "run_times": ["melt and quench of 2 cells with the learned potential PET-MAD, 64 runs (170 atoms): 2,884 to 5,459 s each on 4 vCPUs (AMD EPYC).", "r²SCAN relaxation, 127 runs (170 atoms): 126 to 1,342 s each on 16 vCPUs (AMD EPYC, Intel Xeon).", "HSE06 single point, 4 runs (170 atoms): 478 to 1,537 s each on 16 vCPUs (AMD EPYC, Intel Xeon)."]}